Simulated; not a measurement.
{"formula": "C6H16Cl2GeN8", "space_group": "C2/c", "property": "band gap", "method": {"name": "HSE06, without phonons or spin–orbit coupling, but for the values that name the coupling", "program": "dft", "known_error": "In our tests on crystals of molecules or rare-gas atoms, HSE06's gap was 2 to 4.6 eV narrower than our G₀W₀'s and 3.8 narrower than one measured band gap, though 0.3 above one edge of absorption."}, "notes": ["Coordinates of k are in the reciprocal axes of the conventional cell.", "The remaining notes are on the crystal's structure and ground state.", "r²SCAN makes azides too stable beside N₂. So an azide can seem stable though the real one would release energy by giving off N₂."], "values": {"band_gap_eV": 4.37, "gap_type": "indirect", "valence_top_at": "zone-boundary point k = (0.5, 0.5, 0)", "conduction_bottom_at": "zone-boundary point k = (0, 1, 0)", "least_direct_gap_eV": 4.42, "least_direct_gap_at": "zone-boundary point k = (0, 1, 0)", "band_gap_with_spin_orbit_eV": 4.37}, "structure": {"cell": {"a": 8.318, "b": 13.149, "c": 12.175, "beta": 108.37}, "sites": [["Ge", "4e", 0, 0.148, 0.25], ["C", "8f", 0.0616, 0.0662, 0.8105], ["C", "8f", 0.1896, 0.4851, 0.7195], ["C", "8f", 0.2492, 0.0413, 0.4567], ["N", "8f", 0.0791, 0.1402, 0.1143], ["N", "8f", 0.0862, 0.2199, 0.0668], ["N", "8f", 0.0956, 0.293, 0.0189], ["N", "8f", 0.1694, 0.0267, 0.33], ["H", "8f", -0.005, 0.0658, 0.8747], ["H", "8f", 0.1064, 0.454, 0.1728], ["H", "8f", 0.1212, 0.4133, 0.7086], ["H", "8f", 0.1421, 0.1337, 0.8251], ["H", "8f", 0.1509, 0.0507, 0.4968], ["H", "8f", 0.1757, 0.4737, 0.0088], ["H", "8f", 0.171, 0.3914, 0.5283], ["H", "8f", 0.2376, 0.504, 0.8106], ["Cl", "8f", 0.2039, 0.2667, 0.3326]], "relaxed_in": "r²SCAN+rVV10", "starting_structure": "a measured one from the Crystallography Open Database"}, "ground_state": {"method": "r²SCAN+rVV10", "program": "dft", "energy_above_hull_meV_per_atom": 288, "band_gap_eV": 3.41, "magnetic_order": "none"}, "notes_on_the_results": {"notes": ["Spin–orbit coupling doesn't change the gap in r²SCAN on this structure, and so is taken not to change HSE06's."]}, "run_times": {"this_property": ["HSE06 single point with band energies (66 atoms, 12 k-points, bands at 4 k-points): 95 s on 16 vCPUs (Intel Xeon).", "r²SCAN single point, 2 runs (66 atoms): 8 s (18 k-points) and 23 s (63 k-points) on 16 vCPUs (Intel Xeon).", "r²SCAN single point with band energies, 3 runs (66 atoms, 18 k-points): from 12 s (bands at 23 k-points) to 19 s (bands at 54 k-points) on 16 vCPUs (Intel Xeon), summing to 45 s.", "r²SCAN+SOC single point with band energies (66 atoms, 18 k-points, with a search for the band edges over many further k-points): 47 s on 16 vCPUs (Intel Xeon).", "Together these used 58 vCPU-minutes.", "Of these, the runs added for a study of the band edges with spin–orbit coupling (methods run: r²SCAN, r²SCAN+SOC) used 33 vCPU-minutes.", "A calculation may also rest on runs that weren't added for it."]}}